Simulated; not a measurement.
{"material": "perovskite SrHfO₃ with 2 Y for Hf and 1 O vacancy in 8 formula units, in the lowest arrangement found, stress-free", "wanted": "its permittivity, soft modes and gap, as a capacitor's dielectric", "series": ["perovskite SrMO₃ with 2 Y for M and 1 O vacancy in 8 formula units, in the lowest arrangement found, stress-free: M changes", "perovskite SrHfO₃ with 2 M for Hf and 1 O vacancy in 8 formula units, in the lowest arrangement found, stress-free: M changes", "perovskite AHfO₃ with 2 Y for Hf and 1 O vacancy in 8 formula units, in the lowest arrangement found, stress-free: A changes"], "method": "Plane-wave PAW DFT in VASP 6.6.1 (a patched build, r10), at 0 K and without spin, in a neutral periodic cell, Sr₈Hf₆Y₂O₂₃. It has a cutoff of 600 eV, mostly the GW potentials, a correction for Pulay stress, and 8 k-points, moved a quarter of a step off Γ. The learned potential PET-MAD relaxed all 11 distinct arrangements of the added and missing atoms. It then searched for distortions from 188 shaken starts, and PBEsol relaxed its lowest 6 minima and went on from the lowest. The arrangements had two searches, of which the second and longer favoured symmetric ones, and replaced the first only if PBEsol put it 3 meV per formula unit lower. As the cell repeats, its added Y atoms form endless rows of sites under 4 Å apart. Each functional relaxed the atoms and the lattice itself, and went on downhill wherever a vibration at Γ was unstable, alone or with a strain, whose stiffness was taken from the learned potential. So only distortions with this cell's period were tried. Force constants are by central differences: along all 114 directions in PBEsol, and along the soft and polar ones (17 in r²SCAN+rVV10 and 19 in the LDA) in the others, with PBEsol's between the rest. Optical permittivities and Born charges are by perturbation theory, which VASP doesn't have for meta-GGAs. So each permittivity that is labelled r²SCAN+rVV10 has that functional's structure and forces, but PBEsol's optical part and Born charges on that structure. For fields of 1 MV/cm, the atoms are relaxed at fixed strain under the field's forces on their zero-field Born charges, with the symmetry that the field leaves. Gaps are on a finer mesh through Γ. A hybrid's is for the r²SCAN+rVV10 structure, as PBEsol's gap there plus the hybrid's change from it on a coarse mesh. The dielectric-dependent hybrid is PBE0 with its share of exact exchange set to 1 over PBEsol's mean optical permittivity there.", "definitions": "Permittivities are relative and at fixed strain, for one domain with classical ions at 0 K, and have no part from moving walls, hopping defects or carriers. a, b and c are the conventional axes of the ideal perovskite structure, as this cell deforms them. Where it shears them, values along a, b and c are along the three perpendicular directions that lie nearest to them. A mean is a third of the trace. A numerical range is for every force constant being 0.1 eV/Å² stiffer or softer, and a permittivity is given as over a value where a direction that carries a dipole is too flat to resolve. The permittivity between two fields is the change in electric displacement over the change in field, each applied to the relaxed cell. An axis's soft mode is the lowest transverse vibration that gives at least a tenth of the ions' permittivity along it, or else the one that gives most. Where several give about a tenth, a slight change in the forces can change which that is. A negative frequency is an imaginary one. A polar distortion is one that allows a polarisation which the ions on their ideal sites wouldn't, and may be only a dopant's off-centring. Shifts are from the nearest ideal sites, less the anions' mean shift. Their polarisation has no part from the electrons, and includes that of the atoms that move around a dopant or vacancy, which isn't ferroelectricity. Space groups hold within 0.012 Å, and coordinations are Hoppe's effective ones. A cell's framework is the bonds of the cations on Hf's sites, up to 1.3 times each one's mean length. The cell counts as its phase while it keeps most of the ideal framework's bonds, gains few others, and keeps roughly its shape, so it may be tilted, distorted, or rebuilt around a dopant.", "known_errors": ["Against measurements, where the first method is judged by marks that were set beforehand. In these checks alone, a cell with any polar distortion counts as having a 1/ε of 0, since none of the measured crystals is ferroelectric.", "1/ε of zirconates, hafnates, scandates and like perovskites at room temperature, in r²SCAN+rVV10, PBEsol and the LDA: 22 values are off by a mean 10%, 13% and 11%, or with signs −2.5%, −8% and −2.3% (mark 20%). That passes.", "1/ε between undoped oxides or their axes, in r²SCAN+rVV10, PBEsol and the LDA: 20 changes are off by 23%, 24% and 26% of their mean size (mark 50%); the sign is right in 20, 20 and 20 of 20 (mark 80%). That passes. Scored again afterwards, with each polar cell's own permittivity: 20 changes are off by 24%, 26% and 26% of their mean size; the sign is right in 20, 19 and 20 of 20.", "1/ε with doping or alloying, in rutile, perovskites and MgO, where Al in rutile has only a sign, in r²SCAN+rVV10, PBEsol and the LDA: 7 changes are off by 132%, 122% and 136% of their mean size (mark 50%); the sign is right in 8, 5 and 7 of 10 (mark 80%). That misses. Scored again afterwards, with each polar cell's own permittivity: 7 changes are off by 62%, 72% and 63% of their mean size; the sign is right in 8, 6 and 7 of 10.", "The permittivity in a field has no check against measurements for such oxides.", "Undoped oxides' soft modes at room temperature, in r²SCAN+rVV10, PBEsol and the LDA: 11 values are off by a mean 17%, 27% and 15%, or with signs −14%, −27% and −9% (mark 15%). That misses.", "Undoped oxides' lattice constants at room temperature, in r²SCAN+rVV10, PBEsol and the LDA: 12 values are off by a mean 0.2%, 0.3% and 1.2%, or with signs −0.2%, −0.3% and −1.2% (mark 0.5%). That passes.", "Undoped oxides' optical permittivity, which for the first method is PBEsol's on its structure, in r²SCAN+rVV10, PBEsol and the LDA: 7 values are off by a mean 15%, 16% and 15%, or with signs 15%, 16% and 15% (mark 10%). That misses.", "Undoped oxides' gaps, mostly optical ones, in HSE06, the dielectric-dependent hybrid, r²SCAN+rVV10, PBEsol and the LDA: 18 values are off by a mean 8%, 6%, 29%, 42% and 40%, or with signs −2.6%, 3.0%, −29%, −42% and −40% (mark 10%); 11 changes are off by 38%, 20%, 38%, 48% and 43% of their mean size (mark 50%); the sign is right in 10, 11, 10, 9 and 10 of 11 (mark 80%). That passes.", "A ferroelectric cell's permittivity is that of one frozen domain. So a dopant or strain that makes it more polar can lower it here, and yet raise it at room temperature, by bringing the Curie point nearer. No such permittivity has a check against measurements.", "A finer k-mesh moved a soft mode's force constant by up to 0.1 eV/Å² in rutile, anatase and SrTiO₃, which is about 3% of a permittivity of 100, and 30% of one of 1,000. Equivalent axes can differ by as much. Four cases were repeated whole on finer meshes, which moved their gaps by under 1%.", "In the first 63 repeats in Quantum ESPRESSO, with other potentials, PBEsol's 1/ε differed by a median 3%. Soft crystals differed more: KTaO₃'s permittivity was about 330 here and 2,500 there, and BaO's 109 and 75.", "A doped cell is one arrangement, and not an average over them. So the arrangement, and the cell's shape, can decide the sign of a change, and of a trend with the share.", "The learned potential slightly favours polar forms. Of the first 135 cells that were searched again from another seed, two ended lower, by 1 and 4 meV per formula unit. "], "static_permittivity_along_a_b_c": {"r²SCAN+rVV10": [31.3, 24.7, 24.5], "PBEsol": [35.5, 26.6, 25.9], "LDA": [33.0, 25.0, 24.1]}, "mean_static_permittivity": {"r²SCAN+rVV10": 26.8, "PBEsol": 29.3, "LDA": 27.4}, "principal_static_permittivities": {"r²SCAN+rVV10": [23.0, 26.1, 31.3], "PBEsol": [24.8, 27.8, 35.5], "LDA": [23.4, 25.7, 33.0]}, "optical_permittivity_along_a_b_c": {"PBEsol on the r²SCAN+rVV10 structure": [4.36, 4.32, 4.32], "PBEsol": [4.36, 4.32, 4.32], "LDA": [4.38, 4.34, 4.34]}, "along a (the most polarisable axis in PBEsol)": {"static_permittivity's_numerical_range": {"r²SCAN+rVV10": [29.8, 33.3], "PBEsol": [33.4, 38.8], "LDA": [31.1, 36.5]}, "permittivity_between_fields_of_±1_MV_per_cm": {"r²SCAN+rVV10": 31.4, "PBEsol": 35.5, "LDA": 33.4}, "polarisation_gained_in_each_field_uC_per_cm2": {"r²SCAN+rVV10": [2.69, 2.69], "PBEsol": [3.05, 3.05], "LDA": [2.87, 2.87]}, "energy_stored_in_each_field_J_per_cm3": {"r²SCAN+rVV10": [1.35, 1.35], "PBEsol": [1.53, 1.53], "LDA": [1.44, 1.44]}}, "soft_mode_along_a_b_c_per_cm": {"r²SCAN+rVV10": [71, 132, 225], "PBEsol": [64, 131, 218], "LDA": [65, 66, 226]}, "its_share_of_the_ions'_permittivity": {"r²SCAN+rVV10": [0.19, 0.09, 0.14], "PBEsol": [0.2, 0.11, 0.13], "LDA": [0.2, 0.08, 0.1]}, "the_cell's_lowest_and_highest_optical_vibration_per_cm": {"PBEsol": [32, 790]}, "gap_eV": {"r²SCAN+rVV10": 3.06, "PBEsol": 2.81, "LDA": 2.77, "HSE06": 4.21, "dielectric-dependent hybrid": 4.78}, "dielectric-dependent_hybrid's_share_of_exact_exchange": 0.231, "space_group": {"r²SCAN+rVV10": "Pm, with a polar distortion", "PBEsol": "Pm, with a polar distortion", "LDA": "Pm, with a polar distortion"}, "a_b_c_A": {"r²SCAN+rVV10": [4.086, 4.131, 4.122], "PBEsol": [4.083, 4.123, 4.115], "LDA": [4.045, 4.089, 4.079]}, "angles_deg": {"r²SCAN+rVV10": [89.5, 90.0, 90.0], "PBEsol": [89.4, 90.0, 90.0], "LDA": [89.3, 90.0, 90.0]}, "volume_per_formula_unit_A3": {"r²SCAN+rVV10": 69.57, "PBEsol": 69.29, "LDA": 67.46}, "mean_polar_shift_of_Hf_along_a_b_c_A": {"r²SCAN+rVV10": [0.0, -0.03, 0.024], "PBEsol": [0.0, -0.031, 0.024], "LDA": [0.0, -0.031, 0.024]}, "polarisation_of_the_ions'_shifts_by_formal_charges_uC_per_cm2": {"r²SCAN+rVV10": 3.4, "PBEsol": 3.5, "LDA": 3.6}, "mean_angle_at_the_anions_that_join_octahedra_deg": {"r²SCAN+rVV10": 155.3, "PBEsol": 154.4, "LDA": 153.6}, "what_explains_them_in_r²SCAN+rVV10": {"by_element": {"Sr": {"mean_bond_A": 2.665, "shortest_bond_A": 2.417, "coordination": 7.4, "largest_shift_A": 0.3, "mean_PBEsol_born_charge_along_a_b_c_e": [2.51, 2.48, 2.45]}, "Hf": {"mean_bond_A": 2.086, "shortest_bond_A": 2.062, "coordination": 6.0, "largest_shift_A": 0.04, "mean_PBEsol_born_charge_along_a_b_c_e": [5.68, 5.48, 5.53]}, "Y": {"mean_bond_A": 2.161, "shortest_bond_A": 2.058, "coordination": 4.9, "largest_shift_A": 0.11, "mean_PBEsol_born_charge_along_a_b_c_e": [2.94, 4.31, 4.25]}, "O": {"largest_shift_A": 0.73, "mean_PBEsol_born_charge_along_a_b_c_e": [-2.61, -2.66, -2.67]}}, "framework's_bonds": {"ideal": 46, "lost": 0, "new": 0}, "cations_on_the_sites_beside_each_anion_vacancy": ["Y Y"], "valence_edge": {"over_the_mean_potential_at_the_oxygen_cores_eV": 121.65, "elements'_shares": {"O": 0.88, "Y": 0.07}}, "conduction_edge": {"over_the_mean_potential_at_the_oxygen_cores_eV": 124.71, "elements'_shares": {"Y": 0.48, "Sr": 0.25, "O": 0.23}}}, "changes": {"from": "perovskite SrHfO₃, stress-free", "1000 over the mean static permittivity": {"r²SCAN+rVV10": 0.9, "PBEsol": 0.8, "LDA": 0.5, "methods_agree_on_the_sign": "too close to tell"}, "the permittivity between fields of ±1 MV/cm along the most polarisable axis": {"r²SCAN+rVV10": 3.3, "PBEsol": 4.1, "LDA": 4.2, "methods_agree_on_the_sign": "yes"}, "the gap, in eV": {"r²SCAN+rVV10": -1.72, "PBEsol": -1.37, "LDA": -1.37, "HSE06": -1.65, "dielectric-dependent hybrid": -1.61, "methods_agree_on_the_sign": "yes"}}, "a_further_search": "A search three times as long as the first, from another seed, ended no more than 0.5 meV per formula unit lower in PBEsol.", "r²SCAN+rVV10_structure": {"cell_A": [[8.172, 0.0, 0.0], [0.0, 8.262, 0.036], [0.0, 0.036, 8.244]], "fractional_positions": {"Sr": "0.0000 0.9827 0.9874; 0.0000 0.9751 0.4903; 0.0000 0.4839 0.9961; 0.0000 0.4998 0.4702; 0.5000 0.9934 0.0348; 0.5000 0.0041 0.4956; 0.5000 0.5248 0.0209; 0.5000 0.5174 0.5173", "Hf": "0.2521 0.2472 0.2515; 0.2486 0.7473 0.2524; 0.2523 0.7476 0.7527; 0.7479 0.2472 0.2515; 0.7514 0.7473 0.2524; 0.7477 0.7476 0.7527", "Y": "0.2376 0.2552 0.7452; 0.7624 0.2552 0.7452", "O": "0.2092 0.2114 0.0078; 0.0000 0.2271 0.3059; 0.2816 0.9951 0.2805; 0.3169 0.2730 0.4917; 0.0000 0.3303 0.7107; 0.2130 0.9920 0.7171; 0.2830 0.7787 0.0041; 0.0000 0.7830 0.2286; 0.2182 0.4982 0.2215; 0.2178 0.7150 0.5012; 0.0000 0.7159 0.7935; 0.3138 0.5070 0.7843; 0.7908 0.2114 0.0078; 0.5000 0.2650 0.1880; 0.7184 0.9951 0.2805; 0.6831 0.2730 0.4917; 0.7870 0.9920 0.7171; 0.7170 0.7787 0.0041; 0.5000 0.7187 0.2771; 0.7818 0.4982 0.2215; 0.7822 0.7150 0.5012; 0.5000 0.7933 0.7134; 0.6862 0.5070 0.7843"}}, "run_times": ["a search with the learned potential PET-MAD, 2 runs (39 atoms): 201 to 443 s each on 16 vCPUs (Intel Xeon).", "a search with the learned potential PET-MAD (39 atoms): 246 s on 32 vCPUs (AMD EPYC).", "PBEsol relaxation in VASP, 13 runs (39 atoms): 144 to 942 s each on 32 vCPUs (AMD EPYC, Intel Xeon).", "PBEsol forces on displaced atoms in VASP, 8 runs (39 atoms): 1,431 to 2,011 s each on 32 vCPUs (AMD EPYC, Intel Xeon).", "r²SCAN+rVV10 relaxation in VASP (39 atoms): 1,033 s on 32 vCPUs (AMD EPYC).", "PBEsol permittivity and Born charges by perturbation theory in VASP, 2 runs (39 atoms): 928 to 1,320 s each on 32 vCPUs (AMD EPYC, Intel Xeon).", "r²SCAN+rVV10 forces on displaced atoms in VASP, 4 runs (39 atoms): 772 to 1,164 s each on 32 vCPUs (AMD EPYC, Intel Xeon).", "r²SCAN+rVV10 relaxation under constant forces in VASP (39 atoms): 1,359 s on 32 vCPUs (AMD EPYC).", "r²SCAN+rVV10 levels on a fine mesh in VASP (39 atoms): 647 s on 32 vCPUs (AMD EPYC).", "PBEsol relaxation under constant forces in VASP (39 atoms): 955 s on 32 vCPUs (AMD EPYC).", "PBEsol levels on a fine mesh in VASP, 2 runs (39 atoms): 385 to 556 s each on 32 vCPUs (AMD EPYC, Intel Xeon).", "LDA relaxation in VASP (39 atoms): 351 s on 32 vCPUs (Intel Xeon).", "LDA forces on displaced atoms in VASP, 3 runs (39 atoms): 307 to 871 s each on 32 vCPUs (AMD EPYC, Intel Xeon).", "LDA permittivity and Born charges by perturbation theory in VASP (39 atoms): 892 s on 32 vCPUs (AMD EPYC).", "LDA relaxation under constant forces in VASP (39 atoms): 297 s on 32 vCPUs (Intel Xeon).", "LDA levels on a fine mesh in VASP (39 atoms): 377 s on 32 vCPUs (AMD EPYC).", "HSE06 single point in VASP (39 atoms): 1,291 s on 32 vCPUs (AMD EPYC).", "dielectric-dependent hybrid single point in VASP (39 atoms): 1,323 s on 32 vCPUs (Intel Xeon)."]}